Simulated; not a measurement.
{"series": "MoOCl4* → MoOCl3* + Cl*, on the clean faces of conductors", "what_changes": "the face", "about": "These values are gathered from the members' own records, and the series may have further members that aren't given here. A pair of members is compared in the methods that have both. The methods disagree on it if two put it in opposite orders, each by more than any stated margin, and it's otherwise too close to tell if one is within that margin. Signs are counted likewise. A percentage is null where the mean size is within the margin. Agreement between methods doesn't show that they're right.", "quantities": [{"quantity": "the reaction's energy, in eV", "methods_and_checks": ["Plane-wave PAW DFT. rev-vdW-DF2 made the structures and vibrations, from starts that learned potentials proposed, and r²SCAN+rVV10, optB88-vdW and RPBE are single points on those structures. optB88-vdW is close kin to rev-vdW-DF2, so their agreement shows little, and RPBE has no dispersion, so it binds large fragments too weakly. A star marks what is adsorbed. Each fragment is alone in its cell on a clean face, where a film that grows is crowded and rough. Energies are electronic, with no zero-point energy unless they say so. Against 9 binding energies of H, O and small molecules on Ru, Rh and Ir, derived from measurements, the mean absolute error was 0.33 eV (29% of the mean size) in rev-vdW-DF2, 0.49 (43%) in r²SCAN+rVV10, 0.33 (29%) in optB88-vdW and 0.29 (25%) in RPBE. In rev-vdW-DF2, all of them were too strong. RPBE's error is mostly that of NH₃ and two alkanes, which it binds too weakly or not at all. In rev-vdW-DF2, 7 differences between them of over 0.2 eV (0.61 on average) were 25% off, and 100% had the right sign. So rev-vdW-DF2 missed our pass mark (0.2 eV and 25%, with differences under 50% off and 85% right in sign). Trends between faces are barely tested. No measured case had a halogen, a precursor or a large ligand, or was on Mo or a compound. In all 26 whole reactions that were checked against tabulated enthalpies (of metal halides, carbonyls and RuO₄), all four methods put the way from the gaseous precursor to the film too far uphill, by a mean 1.6 to 1.9 eV a molecule (47% to 57% of the mean size). Their spread doesn't show this error, and how it's shared among the steps is unknown."], "members": [{"member": "Mo(110)", "rev-vdW-DF2": -1.06, "r²SCAN+rVV10": -1.11, "optB88-vdW": -1.06, "RPBE": -0.89}, {"member": "Mo(321)", "rev-vdW-DF2": -1.63, "r²SCAN+rVV10": -1.78, "optB88-vdW": -1.64, "RPBE": -1.75}, {"member": "Mo₃Si(110)", "rev-vdW-DF2": -0.45, "r²SCAN+rVV10": -0.44, "optB88-vdW": -0.39, "RPBE": -0.2}, {"member": "Mo₅Si₃(110)", "note": "MoOCl3* is 0.71 eV higher in rev-vdW-DF2 in the lowest pose found with no bond past the usual limit.", "rev-vdW-DF2": -1.19, "r²SCAN+rVV10": -1.21, "optB88-vdW": -1.22, "RPBE": -1.22}, {"member": "hexagonal MoSi₂(10-11)", "rev-vdW-DF2": -0.84, "r²SCAN+rVV10": -0.67, "optB88-vdW": -0.87, "RPBE": -0.74}, {"member": "tetragonal MoSi₂(110)", "rev-vdW-DF2": -0.75, "r²SCAN+rVV10": -0.78, "optB88-vdW": -0.76, "RPBE": -0.71}, {"member": "tetragonal MoSi₂(112)", "note": "MoOCl4* moves distant atoms of the slab by up to 0.46 Å, so its energy may include a change of the face itself.", "rev-vdW-DF2": -1.36, "r²SCAN+rVV10": -1.49, "optB88-vdW": -1.27, "RPBE": -1.09}, {"member": "β-Mo₂N(001)", "rev-vdW-DF2": -0.97, "r²SCAN+rVV10": -1.0, "optB88-vdW": -0.96, "RPBE": -0.76}], "agreement": {"margin": 0.05, "all methods but RPBE": {"on_each_member's_sign": {"agree": 8, "disagree": 0}, "on_each_pair's_order": {"agree": 26, "disagree": 1, "too_close_to_tell": 1}}, "all methods": {"on_each_member's_sign": {"agree": 8, "disagree": 0}, "on_each_pair's_order": {"agree": 24, "disagree": 2, "too_close_to_tell": 2}}, "r²SCAN+rVV10 against rev-vdW-DF2": {"on_each_member's_sign": {"agree": 8, "disagree": 0}, "on_each_pair's_order": {"agree": 27, "disagree": 1}, "mean_difference": -0.0288, "mean_absolute_difference_as_percent_of_the_mean_size": 7.2, "mean_absolute_difference_in_changes_between_members_as_percent_of_their_mean_size": 24.3}, "optB88-vdW against rev-vdW-DF2": {"on_each_member's_sign": {"agree": 8, "disagree": 0}, "on_each_pair's_order": {"agree": 27, "disagree": 0, "too_close_to_tell": 1}, "mean_difference": 0.01, "mean_absolute_difference_as_percent_of_the_mean_size": 2.9, "mean_absolute_difference_in_changes_between_members_as_percent_of_their_mean_size": 10.9}, "RPBE against rev-vdW-DF2": {"on_each_member's_sign": {"agree": 8, "disagree": 0}, "on_each_pair's_order": {"agree": 24, "disagree": 1, "too_close_to_tell": 3}, "mean_difference": 0.111, "mean_absolute_difference_as_percent_of_the_mean_size": 14.4, "mean_absolute_difference_in_changes_between_members_as_percent_of_their_mean_size": 37.8}}}, {"quantity": "the barrier, as the rise from the reactants to the highest of them, the top and the products, in eV", "methods_and_checks": ["Plane-wave PAW DFT. rev-vdW-DF2 made the structures and vibrations, from starts that learned potentials proposed, and r²SCAN+rVV10, optB88-vdW and RPBE are single points on those structures. optB88-vdW is close kin to rev-vdW-DF2, so their agreement shows little, and RPBE has no dispersion, so it binds large fragments too weakly. A star marks what is adsorbed. Each fragment is alone in its cell on a clean face, where a film that grows is crowded and rough. Energies are electronic, with no zero-point energy unless they say so. Against 15 barriers of small molecules on Ru, Rh, Ir and NiAl, derived from measurements (three are those of functionals that match molecular beams, one of them RPBE), the mean absolute error was 0.41 eV (46% of the mean size) in rev-vdW-DF2, 0.50 (55%) in r²SCAN+rVV10, 0.35 (39%) in optB88-vdW and 0.16 (18%) in RPBE. On average rev-vdW-DF2 put the 7 from the gas 0.56 eV (77%) too low, the 5 splittings on the surface 0.29 eV (31%) too low and the 3 recombinations 0.28 eV (22%) too high. In rev-vdW-DF2, 29 differences between them of over 0.2 eV (0.87 on average) were 58% off, and 86% had the right sign. So rev-vdW-DF2 missed our pass mark (0.2 eV and 25%, with differences under 50% off and 85% right in sign). RPBE met it. Trends between faces are barely tested. No measured case had a halogen, a precursor or a large ligand, or was on Mo or a silicide. In all 26 whole reactions that were checked against tabulated enthalpies (of metal halides, carbonyls and RuO₄), all four methods put the way from the gaseous precursor to the film too far uphill, by a mean 1.6 to 1.9 eV a molecule (47% to 57% of the mean size). Their spread doesn't show this error, and how it's shared among the steps is unknown."], "members": [{"member": "Mo(110)", "note": "The saddle's mode hardly changes the reacting Mo–Cl distance, so it's mainly another motion, such as a turn, a slide or an approach to the slab. On a rigid slab the saddle has no imaginary mode, so its lowest one is left out of the rates. On PET-MAD the molecule broke as it landed in 63 of 64 tries, so it probably also has a faster way to split than this one.", "rev-vdW-DF2": 0.0, "r²SCAN+rVV10": 0.0, "optB88-vdW": 0.0, "RPBE": 0.0}, {"member": "Mo(321)", "note": "Further bonds part past its top. On PET-MAD the molecule broke as it landed in 50 of 64 tries, so it probably also has a faster way to split than this one.", "rev-vdW-DF2": 0.08, "r²SCAN+rVV10": 0.06, "optB88-vdW": 0.08, "RPBE": 0.05}, {"member": "Mo₃Si(110)", "rev-vdW-DF2": 0.08, "r²SCAN+rVV10": 0.06, "optB88-vdW": 0.05, "RPBE": 0.01}, {"member": "Mo₅Si₃(110)", "note": "MoOCl3* is 0.71 eV higher in rev-vdW-DF2 in the lowest pose found with no bond past the usual limit. On PET-MAD the molecule broke as it landed in 41 of 112 tries, so it probably also has a faster way to split than this one.", "rev-vdW-DF2": 0.1, "r²SCAN+rVV10": 0.12, "optB88-vdW": 0.08, "RPBE": 0.06}, {"member": "hexagonal MoSi₂(10-11)", "note": "On PET-MAD the molecule broke as it landed in 21 of 112 tries, so it probably also has a faster way to split than this one.", "rev-vdW-DF2": 0.13, "r²SCAN+rVV10": 0.17, "optB88-vdW": 0.14, "RPBE": 0.1}, {"member": "tetragonal MoSi₂(110)", "note": "On PET-MAD the molecule broke as it landed in 44 of 112 tries, so it probably also has a faster way to split than this one.", "rev-vdW-DF2": 0.13, "r²SCAN+rVV10": 0.1, "optB88-vdW": 0.11, "RPBE": 0.29}, {"member": "tetragonal MoSi₂(112)", "note": "MoOCl4* moves distant atoms of the slab by up to 0.46 Å, so its energy may include a change of the face itself. The top moves distant atoms of the slab by up to 0.42 Å, so its energy may include a change of the face itself. On PET-MAD the molecule broke as it landed in 17 of 64 tries, so it probably also has a faster way to split than this one.", "rev-vdW-DF2": 0.19, "r²SCAN+rVV10": 0.17, "optB88-vdW": 0.18, "RPBE": 0.07}, {"member": "β-Mo₂N(001)", "note": "On PET-MAD the molecule broke as it landed in 95 of 112 tries, so it probably also has a faster way to split than this one.", "rev-vdW-DF2": 0.13, "r²SCAN+rVV10": 0.13, "optB88-vdW": 0.11, "RPBE": 0.1}], "agreement": {"margin": 0.05, "all methods but RPBE": {"on_each_member's_sign": {"agree": 6, "disagree": 0, "too_close_to_tell": 2}, "on_each_pair's_order": {"agree": 9, "disagree": 0, "too_close_to_tell": 19}}, "all methods": {"on_each_member's_sign": {"agree": 5, "disagree": 0, "too_close_to_tell": 3}, "on_each_pair's_order": {"agree": 6, "disagree": 2, "too_close_to_tell": 20}}, "r²SCAN+rVV10 against rev-vdW-DF2": {"on_each_member's_sign": {"agree": 7, "disagree": 0, "too_close_to_tell": 1}, "on_each_pair's_order": {"agree": 10, "disagree": 0, "too_close_to_tell": 18}, "mean_difference": -0.00375, "mean_absolute_difference_as_percent_of_the_mean_size": 17.9, "mean_absolute_difference_in_changes_between_members_as_percent_of_their_mean_size": 43.8}, "optB88-vdW against rev-vdW-DF2": {"on_each_member's_sign": {"agree": 6, "disagree": 0, "too_close_to_tell": 2}, "on_each_pair's_order": {"agree": 11, "disagree": 0, "too_close_to_tell": 17}, "mean_difference": -0.0113, "mean_absolute_difference_as_percent_of_the_mean_size": 13.1, "mean_absolute_difference_in_changes_between_members_as_percent_of_their_mean_size": 25.6}, "RPBE against rev-vdW-DF2": {"on_each_member's_sign": {"agree": 5, "disagree": 0, "too_close_to_tell": 3}, "on_each_pair's_order": {"agree": 6, "disagree": 1, "too_close_to_tell": 21}, "mean_difference": -0.02, "mean_absolute_difference_as_percent_of_the_mean_size": 57.1, "mean_absolute_difference_in_changes_between_members_as_percent_of_their_mean_size": 133.0}}}]}